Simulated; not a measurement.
{"formula": "Rb2HgU3S8", "space_group": "Cm", "property": "band gap", "method": {"name": "HSE06, without phonons or spin–orbit coupling", "program": "dft", "known_error": "We have no test on such magnets, and in our tests on four magnetic dioxides of actinides HSE06 missed the measured gap by 0.3 eV on average."}, "notes": ["HSE06's band edges were sought on its k-mesh, at points where the ground state's bands lie at or near their edges, and where its own levels pointed to a narrower gap. So a place that symmetry doesn't fix is usually taken from those bands, and is only rough.", "HSE06 with spin–orbit coupling isn't set up here for magnets.", "Spin–orbit coupling, which is left out, splits a partly filled f shell, and may change this gap markedly.", "Coordinates of k are in the reciprocal axes of the conventional cell.", "The remaining notes are on the crystal's structure and ground state.", "A partly filled 5f shell has several states in r²SCAN, and a calculation can end in one that is up to 0.1 eV per atom above the lowest, with another gap and another ranking of the magnetic orders. An order of the 5f electrons can distort a crystal far more here than it really does: in our tests it strained a cubic one by 3.5%.", "The ground state's moments on uranium are the spins alone, without the orbital moments that spin–orbit coupling brings. The real moments on uranium, and their order, may be quite different, or they may vanish.", "r²SCAN puts the filled 5f levels of uranium too high and the empty ones too low, which can close a gap, and then makes its magnetic order unreliable.", "r²SCAN+rVV10 can give a metal moments that are too large, or that the real one lacks, and can choose the wrong order."], "caution": "The crystal's structure or ground state is in some doubt; see the notes after the results.", "structure": {"cell": {"a": 14.041, "b": 7.933, "c": 8.359, "beta": 109.53}, "sites": [["Rb", "2a", 0, 0, 0], ["Rb", "2a", 0.3365, 0, 0.0435], ["Hg", "2a", 0.547, 0, 0.9226], ["U", "2a", 0.9329, 0, 0.4895], ["U", "4b", 0.1852, 0.2515, 0.4954], ["S", "2a", 0.1335, 0, 0.6797], ["S", "2a", 0.2165, 0, 0.3159], ["S", "2a", 0.6576, 0, 0.6762], ["S", "2a", 0.7347, 0, 0.3128], ["S", "4b", 0.3806, 0.2655, 0.6621], ["S", "4b", 0.4893, 0.2666, 0.321]], "relaxed_in": "r²SCAN+rVV10", "starting_structure": "a calculated one from the Alexandria database"}, "values": {"band_gap_eV": 0.17, "gap_type": "direct", "valence_top_at": "near k = (0.05, 0.48, −0.46)", "conduction_bottom_at": "near k = (0.05, 0.48, −0.46)", "least_direct_gap_eV": 0.17, "band_gap_with_spin_orbit_eV": null}, "ground_state": {"method": "r²SCAN+rVV10", "program": "dft", "energy_above_hull_meV_per_atom": 113, "band_gap_eV": 0.0, "band_gap_with_spin_orbit_eV": 0.0, "magnetic_order": "ferromagnetic", "kind_of_order_is_decided_in_this_method": false}, "notes_on_the_results": {"notes": ["Both edges belong to the majority spin.", "The remaining notes are on the crystal's structure and ground state.", "The crystal's relaxation moved far from the starting structure.", "The crystal's relaxation began in space group R3m with 14 atoms in the primitive cell, and didn't keep that symmetry.", "The magnetic order is undecided, since an order that lay near or below parallel spins in rougher runs has no final run on this structure.", "The ground state's bands, in r²SCAN+rVV10, touch or overlap only slightly, and that functional can close a real gap.", "Spin–orbit coupling takes the ground state's density of states at the Fermi level from 0.14 to 0.22 per eV per atom."]}, "run_times": {"this_property": ["HSE06 single point with band energies, 4 runs (14 atoms, 48 k-points, spin-polarised): from 13 min (bands at 7 k-points) to 23 min (bands at 14 k-points) on 32 vCPUs (Intel Xeon), summing to 77 min.", "PBEsol+U single point, 2 runs (14 atoms, 9 k-points, spin-polarised): 40 s to 7.1 min each on 4 vCPUs (Intel Xeon).", "PBEsol+U search for the lowest filling of the orbitals (14 atoms, 9 k-points, spin-polarised, light settings): 8.2 min on 4 vCPUs (Intel Xeon).", "Together these used 42 vCPU-hours."]}}